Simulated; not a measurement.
{"step": "BC* → B* + C*", "face": "θ-CuAl₂(001)", "about": "Part of a survey of atoms and small clusters of C, B, Si and P, some with N or O, which a precursor or co-reactant might leave in the thermal atomic layer deposition of CuAl2 on itself. The slab was cut from the crystal at rev-vdW-DF2's lattice (a = 6.044, c = 4.870 Å), and is 7.1 Å thick, with its lowest 55% of atoms held and Al outermost. In rev-vdW-DF2 it had the lowest surface energy of 29 endings of 9 low-index faces that aren't polar, each in its smallest cell, at chemical potentials midway between those of the film's equilibria with its two neighbouring solids. In rev-vdW-DF2's tests of this slab with Cl, CO and an adatom, a finer k-mesh than the energies' moved an energy of adsorption by up to 0.07 eV (5.8%), a wider cell (where the site was the same) by 0.02 eV (1.8%), and more held layers by 0.10 eV (8.0%), where the percentages are of those energies' mean size. The film is taken to be this form of the crystal, though it may grow in another, or be amorphous.", "method": "Plane-wave PAW DFT in our DFT code. rev-vdW-DF2 made the structures and vibrations, from starts that learned potentials proposed, and r²SCAN+rVV10, optB88-vdW and RPBE are single points on those structures. optB88-vdW is close kin to rev-vdW-DF2, so their agreement shows little, and RPBE has no dispersion, so it binds large fragments too weakly. A star marks what is adsorbed. Each fragment is alone in its cell on a clean face, where a film that grows is crowded and rough. Energies are electronic, with no zero-point energy unless they say so. The slab is Al64Cu24, with its lowest 48 atoms held, in a cell of 1.46 nm² by 22.5 Å, with a dipole correction. Its k-mesh is 3×3 for structures and 3×3 for energies, which are extrapolated from a Gaussian smearing of 0.2 eV. Each energy had a search for lower electronic states. rev-vdW-DF2's also tested for a magnet, and the other methods have spin only where it found one. Wavenumbers are with the slab held still, so by the reduced mass the stretch of a bond to one of its atoms is too low, by up to about half where that atom is much the lighter. Reactants and products are each at their lowest found, and apart, from runs that aren't among those timed here. Atoms count as bonded within 1.22 times the sum of their covalent radii plus 0.1 Å, and hollows of different stacking aren't told apart.", "search": "The learned potential PET-MAD began 18 scans and 40 guesses with the bonds half made, and refined the lowest, which it also tried at 24 other places. Another learned potential climbed from 32 copies of the lowest tops. DFT tried 3 of the lowest paths, and a lower one may exist. Moves between sites and conformers are taken to be faster than the step. One calculator jumped between all these structures, which is the likely cause of any warning on its trajectory's energy.", "known_errors": ["Against 15 barriers of small molecules on Ru, Rh, Ir and NiAl, derived from measurements (three are those of functionals that match molecular beams, one of them RPBE), the mean absolute error was 0.41 eV (46% of the mean size) in rev-vdW-DF2, 0.50 (55%) in r²SCAN+rVV10, 0.35 (39%) in optB88-vdW and 0.16 (18%) in RPBE. On average rev-vdW-DF2 put the 7 from the gas 0.56 eV (77%) too low, the 5 splittings on the surface 0.29 eV (31%) too low and the 3 recombinations 0.28 eV (22%) too high. In rev-vdW-DF2, 29 differences between them of over 0.2 eV (0.87 on average) were 58% off, and 86% had the right sign. So rev-vdW-DF2 missed our pass mark (0.2 eV and 25%, with differences under 50% off and 85% right in sign). RPBE met it. Trends between faces are barely tested. No measured case had a halogen, a precursor or a large ligand, or was on Mo or a silicide.", "No measured case had B, Si, P, a bare cluster or a C–C scission, and the error in an energy of formation grows with each atom.", "A random 162 steps were searched again on PET-MAD alone, about three times as hard and from another seed. In rev-vdW-DF2 its top was over 0.1 eV lower (about 14% of a typical barrier) in 24, and that much higher in 11. Only 10 of the lower ones were converged saddles that lead to the products, and those were at most 0.5 eV lower.", "As a test of the program alone, VASP made r²SCAN+rVV10 single points on the same structures for 1099 steps of smaller fragments without spin. Its barriers differed from our DFT code's by a mean 0.004 eV (0.6% of their mean size), and by at most 0.03."], "outcome": "The top is a saddle that was converged on DFT's forces, with a negative curvature along its mode. DFT relaxations from its two sides gave the structures before and after it. Those could stop at 0.05 eV/Å, so either may be a shelf and no true minimum.", "top_above_the_reactants_eV": {"rev-vdW-DF2": 1.8, "r²SCAN+rVV10": 1.88, "optB88-vdW": 1.84, "RPBE": 1.85, "range": "0.08 eV, 4% of their mean size (0.08 eV without RPBE)"}, "reaction_energy_eV": {"rev-vdW-DF2": 0.59, "r²SCAN+rVV10": 0.82, "optB88-vdW": 0.59, "RPBE": 0.45, "range": "0.37 eV, 60% of their mean size (0.23 eV without RPBE)", "signs": "agree"}, "rates": {"about": "By transition-state theory, at kT/h over the highest in free energy of the top and the two sides, with no tunnelling, diffusion or count of equivalent paths. Where two fragments meet, a constant is per site, and is to be multiplied by both coverages. The adsorbate's atoms vibrate harmonically on a rigid slab, with imaginary modes and those under 50 cm⁻¹ raised to that, which understates the entropy of what is loosely bound.", "°C": [200, 300, 400], "forward": {"rev-vdW-DF2_zero_point_change_to_the_top_eV": -0.06, "rev-vdW-DF2_prefactor_over_the_top_at_300_°C_per_s": "6.8e+12", "log10_rate_constant_per_s": {"rev-vdW-DF2": [-5.8, -2.5, -0.2], "r²SCAN+rVV10": [-6.6, -3.2, -0.8], "optB88-vdW": [-6.2, -2.8, -0.5], "RPBE": [-6.3, -2.9, -0.5], "range": [0.8, 0.7, 0.6], "range_without_RPBE": [0.8, 0.7, 0.6]}}, "backward": {"rev-vdW-DF2_zero_point_change_to_the_top_eV": -0.03, "rev-vdW-DF2_prefactor_over_the_top_at_300_°C_per_s": "8.8e+12", "log10_rate_constant_per_s": {"rev-vdW-DF2": [0.4, 2.6, 4.2], "r²SCAN+rVV10": [1.9, 3.9, 5.3], "optB88-vdW": [-0.1, 2.2, 3.9], "RPBE": [-1.6, 0.9, 2.8], "range": [3.5, 3.0, 2.5], "range_without_RPBE": [2.0, 1.7, 1.4]}}}, "in_rev-vdW-DF2": {"apart": {"BC*": "B to 3 Al; C to 3 Al", "B*": "B to 4 Al and 1 Cu", "C*": "C to 4 Al and 1 Cu"}, "along_the_path": {"before": {"eV_against_the_top_on_the_structures_mesh": -1.24, "parting_B1–C2_Å": 1.53, "bonded": "B to 4 Al and 2 Cu; C to 3 Al"}, "top": {"eV_against_the_top_on_the_structures_mesh": 0.0, "parting_B1–C2_Å": 2.72, "bonded": "B to 4 Al and 2 Cu; C to 3 Al"}, "after": {"eV_against_the_top_on_the_structures_mesh": -0.1, "parting_B1–C2_Å": 3.09, "bonded": "B to 4 Al and 2 Cu; C to 3 Al"}}, "at_the_top": {"bonds_to_the_slab_Å": {"B1–Al(s)": [2.14, 2.16, 2.26, 2.26], "B1–Cu(s)": [2.15, 2.15], "C2–Al(s)": [1.94, 1.94, 1.98]}, "bader_charge_e": -3.97, "bader_charges_e": {"B1": -1.78, "C2": -2.19}, "work_function_eV": {"clean": 4.06, "with_it": 4.29}, "d_band_centre_of_the_bonded_atoms_when_clean_eV": -3.8, "largest_move_of_a_slab_atom_Å": 0.55, "wavenumbers_cm-1": "391 423 433 462 486 579", "structure_Å": "B1 0.00 0.00 -0.39; C2 -1.51 -1.52 1.28; Al(s) -0.08 -0.08 -2.53; Cu(s) -0.86 1.91 -0.86; Cu(s) 1.91 -0.86 -0.86; Al(s) 0.08 -2.14 0.36; Al(s) 1.49 1.49 0.09; Al(s) -2.14 0.08 0.36; Al(s) -2.76 -2.76 0.39"}}, "doubts": ["Some of these results are doubtful; see the notes after them."], "notes_on_the_results": {"doubts": ["On a rigid slab the saddle has no imaginary mode, so its lowest one is left out of the rates."]}, "run_times": ["a search for a fragment's poses with the learned potential PET-MAD (90 atoms): 129 s on 16 vCPUs (AMD EPYC).", "a search for a step's saddles with the learned potential PET-MAD (90 atoms): 743 s on 16 vCPUs (AMD EPYC).", "rev-vdW-DF2 search for a saddle and its ends in our DFT code, with the learned potential PET-MAD choosing the steps, 2 runs (90 atoms): 655 to 994 s each on 16 vCPUs (Intel Xeon).", "rev-vdW-DF2 relaxation of a slab in our DFT code (88 atoms): 45 s on 16 vCPUs (AMD EPYC).", "rev-vdW-DF2 single point on a slab in our DFT code, with a search for lower electronic states, 3 runs (88 to 90 atoms): 23 to 239 s each on 16 vCPUs (AMD EPYC).", "r²SCAN+rVV10 single point on a slab in our DFT code, with a search for lower electronic states, 2 runs (88 to 90 atoms): 96 to 191 s each on 16 vCPUs (AMD EPYC, Intel Xeon).", "optB88-vdW single point on a slab in our DFT code, with a search for lower electronic states, 2 runs (88 to 90 atoms): 29 to 46 s each on 16 vCPUs (AMD EPYC).", "RPBE single point on a slab in our DFT code, with a search for lower electronic states, 2 runs (88 to 90 atoms): 28 to 69 s each on 16 vCPUs (AMD EPYC, Intel Xeon).", "searches for saddles and their ends with a learned potential, and not DFT (90 atoms): 11 s on one shared H100.", "rev-vdW-DF2 force constants of an adsorbate by finite differences in our DFT code (90 atoms): 245 s on 16 vCPUs (AMD EPYC)."]}